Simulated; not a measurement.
{"subject": "Diffusion of one Ti adatom on Al(111) under 1.5% of biaxial compression", "series": ["Adatoms on Al(111) under 1.5% of biaxial compression, in which the adatom changes", "Ti adatoms on Al(111), under strain, in which the biaxial strain changes"], "substrate": "The cell has Al₆₄ and one adatom, in 11.11 × 11.11 Å at 60°, and is 22.4 Å high. It was cut from the fcc crystal (a = 3.990 Å in r²SCAN+rVV10), with close-packed rows along x, and its lowest 32 atoms are held. The clean slab was relaxed in each semilocal method, also from one random shake, which found nothing lower by over 0.02 eV. No other reconstruction was tried, whatever the real face does.", "method": {"r²SCAN+rVV10": "Plane-wave PAW in the DFT code, with a cutoff of 450 eV (the middle of a smooth one), 3 × 3 k-points centred on Γ, Gaussian smearing of 0.15 eV extrapolated to zero, and a dipole correction. Spin is collinear, with a free moment. Each site and saddle is converged to 0.03 eV/Å on DFT's own forces, and each saddle's DFT curvature along its path is negative or nearly zero, unless a doubt says otherwise. Forces had an SCF tolerance of 1e-6 eV an atom, which is looser than the default. Each energy had the default, and the program's search for lower electronic states.", "PBEsol": "Converged in the same way at its own lattice constant (+0.6%), with a cutoff of 420 eV. r²SCAN+rVV10's points didn't give its barriers, so it had a search of its own, from those paths.", "RPBE": "Converged in the same way at its own lattice constant (+1.9%), with a cutoff of 420 eV. Its points began at r²SCAN+rVV10's, and it had no search of its own for other sites or paths.", "search": "The learned potential PET-MAD-S v1.6.0 and then PET-OMAD-S v1.0.0, corrected to this case's 21 r²SCAN+rVV10 points, proposed the structures. From 6 unlike places it found 2 sites and traced 2 paths between sites, and 1 exchange with one surface atom, of which DFT followed the lowest if it came within about 0.6 eV of the hops. Every energy here is DFT's, but which sites a saddle joins, and the stability of each point in other directions, rest on that corrected potential. An exchange that DFT didn't follow can still end far below the adatom's lowest site.", "left_out": "The energies have no zero-point or thermal part, and no spin–orbit coupling. The cell is neutral, and the surface has no defects but those named."}, "known_errors": ["No measurement on a strained, capped, alloyed or partly covered metal was compared. Against 87 measured barriers on flat faces, mostly of metals, r²SCAN+rVV10's median error is 26% (0.08 eV), more often too high than too low, which misses our mark of 20%. Between cases that share an adatom or a substrate and differ by over 0.1 eV, it has the right order in 169 of 186 pairs, with a mean error of 47% of the mean difference. The measurements have errors too, and those of different laboratories sometimes differ severalfold. On the 67 that all three have, the median errors are 25% in r²SCAN+rVV10, 26% in PBEsol and 19% in RPBE.", "Against 26 measured adsorption energies of metal atoms, nearly all on metals, r²SCAN+rVV10's median error is 26% (0.53 eV; always guessing the measured median gives 15%), and it binds too strongly in 21. That misses our mark of 10%.", "A harder search from other starts, begun on another potential, was made for 24 random cases of this sort. It changed none of 31 barriers by over 0.03 eV, and 2 more had a value in only one of the searches. Rearranged structures are only met by chance, and it met one over 0.1 eV below the usual search's lowest in 1 of those cases. In one its lowest site was 1.6 eV (20%) higher.", "In 15 random cases on flat metals, two more layers with a finer k-mesh and more vacuum changed barriers by a mean of 0.01 eV (2% of their mean size) and at most 0.03 eV, and adsorption energies by a mean of 0.04 eV (1% or less of their mean size) and at most 0.14 eV. In 1 case the larger cell gave no barrier. In one more the two cells' lowest sites were unlike structures, 2.8 eV apart.", "In 11 random cases on flat metals, a wider cell changed barriers by a mean of 0.01 eV (3% of their mean size) and at most 0.07 eV, and adsorption energies by a mean of 0.04 eV (1% of their mean size) and at most 0.11 eV. In one more the two cells' lowest sites were unlike structures, 1.1 eV apart."], "meanings": "An adsorption energy is from the clean slab and the free atom, and is negative where the atom binds. A barrier for hopping is the highest saddle on the lowest route that was found from the adatom's lowest site to a copy of it, less that site's energy. A structure counts as rearranged, and not as a site, if an atom of the slab has left its place, or if the adatom lies over 2 Å below where it would touch the slab from above (by covalent radii).", "energies_eV": {"barrier for hopping, in the easiest direction": {"r²SCAN+rVV10": 0.135, "PBEsol": 0.098, "RPBE": 0.124}, "adsorption energy": {"r²SCAN+rVV10": -2.93, "PBEsol": -3.725, "RPBE": -3.007}}, "agreement_between_methods": ["The barrier for hopping spans 0.037 eV among these 3 methods, or 31% of their mean size.", "The adsorption energy spans 0.795 eV among these 3 methods, or 25% of their mean size.", "They agree on the sign of each energy that more than one of them gives."], "rates_per_second": {"about": "At 25, 100, 250 and 400 °C, for crossing one copy of that saddle from the site that its barrier counts from, by transition-state theory with no tunnelling or recrossing. Every method takes r²SCAN+rVV10's prefactors, which treat the adatom alone, on a held slab, as a quantum harmonic oscillator. The prefactors haven't been checked against measurements, and an error of 0.1 eV in a barrier changes a rate 49-fold at 25 °C and 5.6-fold at 400 °C.", "hopping, in the easiest direction": {"prefactor": "2.8e12, 2.8e12, 2.8e12, 2.8e12 (from vibrations of 2.5, 3.8 and 6.0 THz at the site, and 3.4 and 5.9 THz across the saddle)", "note": "The barrier is under 3 kT from 250 °C in r²SCAN+rVV10, PBEsol and RPBE. The motion is then no longer by separate hops, and the rate is only a scale.", "r²SCAN+rVV10": "1.5e10, 4.2e10, 1.4e11, 2.7e11", "PBEsol": "6.2e10, 1.3e11, 3.2e11, 5.1e11", "RPBE": "2.2e10, 5.9e10, 1.8e11, 3.3e11", "fastest_over_slowest": "4.2, 3.2, 2.3, 1.9"}}, "routes_in_r²SCAN+rVV10": {"barrier for hopping, in the easiest direction": "Routes of this height span the whole plane. On the corrected potential one of them has 3 moves, of 1.9, 0.4 and 0.6 Å, and advances by (-2.8, 0.0) Å."}, "sites_and_saddles_in_r²SCAN+rVV10": {"lowest site": {"place": "0.3 Å from a bridge", "nearest_neighbours_A": "2 Al at 2.59, 1 Al at 2.77", "height_over_the_clean_slab's_outermost_atom_A": 1.92, "most_displaced_atom_of_the_slab": "Al, by 0.20 Å", "adatom's_Hirshfeld_moment_muB": 2.06, "cell's_moment_muB": 1.99, "change_in_the_work_function_eV": -0.76, "atoms_around_the_adatom_A": "Ti 0.00 0.00 0.00; Al -1.50 0.34 -2.08; Al 1.50 0.34 -2.08; Al 0.00 -2.05 -1.86; Al 0.00 2.63 -1.75; Al -2.80 -2.09 -1.89; Al 2.81 -2.09 -1.89"}, "saddle of the hop": {"energy_over_the_lowest_site_eV": 0.135, "place": "0.4 Å from an fcc hollow (above no atom of the second layer)", "nearest_neighbours_A": "1 Al at 2.56, 1 Al at 2.70, 1 Al at 2.71", "height_over_the_clean_slab's_outermost_atom_A": 1.94, "most_displaced_atom_of_the_slab": "Al, by 0.28 Å", "adatom's_Hirshfeld_moment_muB": 2.03, "cell's_moment_muB": 2.02, "change_in_the_work_function_eV": -0.74, "adatom's_rough_share_of_the_motion_along_the_path": 0.76, "atoms_around_the_adatom_A": "Ti 0.00 0.00 0.00; Al 1.13 -0.66 -2.19; Al -0.38 1.82 -1.96; Al -1.78 -0.59 -1.96; Al 2.37 1.76 -1.82; Al -0.35 -2.95 -1.83; Al -3.16 1.82 -1.94"}, "other site 1": {"energy_over_the_lowest_site_eV": 0.009, "place": "an hcp hollow (above an atom of the second layer)", "nearest_neighbours_A": "1 Al at 2.61, 1 Al at 2.64, 1 Al at 2.65", "height_over_the_clean_slab's_outermost_atom_A": 1.93, "most_displaced_atom_of_the_slab": "Al, by 0.16 Å", "adatom's_Hirshfeld_moment_muB": 2.12, "cell's_moment_muB": 2.03, "change_in_the_work_function_eV": -0.77, "atoms_around_the_adatom_A": "Ti 0.00 0.00 0.00; Al 1.36 0.80 -2.07; Al -0.12 -1.71 -2.02; Al -1.55 0.78 -2.01; Al 2.64 -1.63 -1.84; Al -0.10 3.13 -1.84; Al -2.89 -1.65 -1.88"}}, "in_the_other_searches": {"PBEsol": {"lowest site": {"place": "0.2 Å from a bridge", "nearest_neighbours_A": "2 Al at 2.54, 1 Al at 2.74, 1 Al at 2.93", "size_of_the_adatom's_moment_muB": 1.49}, "saddle of the easiest hop": {"place": "0.4 Å from the site atop an atom", "nearest_neighbours_A": "1 Al at 2.38, 2 Al at 2.81", "size_of_the_adatom's_moment_muB": 1.08}}}, "clean_surface": {"work_function_eV": {"r²SCAN+rVV10": 4.22, "PBEsol": 4.18, "RPBE": 4.03}}, "free_atom": {"moment_muB": {"r²SCAN+rVV10": 4.0, "PBEsol": 4.0, "RPBE": 3.7}, "note": "Each is that method's lowest state, while the real atom has 2 unpaired electrons (by ASE's table)."}, "run_times": ["r²SCAN+rVV10 relaxation of a bulk metal in the DFT code (1 atoms): 7 s on 8 vCPUs (AMD EPYC).", "r²SCAN+rVV10 relaxation of a clean slab (64 atoms): 66 s on 16 vCPUs (AMD EPYC).", "search for sites and paths on the learned potential PET-MAD-S v1.6.0 (65 atoms): 220 s on 8 vCPUs (AMD EPYC).", "r²SCAN+rVV10 single points that steer the search in the DFT code, 7 runs (65 atoms): 11 to 19 s each on one H100.", "search for sites and paths on the learned potential PET-OMAD-S v1.0.0, corrected to the DFT points so far, 7 runs (65 atoms): 71 to 293 s each on 8 vCPUs (AMD EPYC, Intel Xeon).", "r²SCAN+rVV10 points that settle a minimum, and its search for lower states, in the DFT code, 2 runs (65 atoms): 29 to 42 s each on one H100.", "r²SCAN+rVV10 points that settle a saddle, and its search for lower states, in the DFT code, 2 runs (65 atoms): 30 to 64 s each on one H100.", "r²SCAN+rVV10 single point of a clean slab, with the search for lower states, in the DFT code (64 atoms): 95 s on 16 vCPUs (AMD EPYC).", "r²SCAN+rVV10 states of a free atom in the DFT code (1 atoms): 146 s on 8 vCPUs (AMD EPYC).", "r²SCAN+rVV10 single points for the adatom's vibrations in the DFT code, 2 runs (65 atoms): 25 to 31 s each on one H100.", "PBEsol relaxation of a bulk metal in the DFT code (1 atoms): 5 s on 8 vCPUs (AMD EPYC).", "PBEsol relaxation of a clean slab, 2 runs (64 atoms): 21 to 75 s each on 16 vCPUs (AMD EPYC 9755, Intel Xeon).", "PBEsol single point of a clean slab, with the search for lower states, in the DFT code (64 atoms): 82 s on 16 vCPUs (AMD EPYC 9755).", "PBEsol states of a free atom in the DFT code (1 atoms): 24 s on 8 vCPUs (AMD EPYC).", "PBEsol points that settle a minimum, and its search for lower states, in the DFT code, 4 runs (65 atoms): 24 to 27 s each on one H100.", "PBEsol points that settle a saddle, and its search for lower states, in the DFT code, 3 runs (65 atoms): 48 to 52 s each on one H100.", "RPBE relaxation of a bulk metal in the DFT code (1 atoms): 6 s on 8 vCPUs (AMD EPYC).", "RPBE relaxation of a clean slab, 2 runs (64 atoms): 14 to 60 s each on 16 vCPUs (AMD EPYC, AMD EPYC 9755).", "RPBE single point of a clean slab, with the search for lower states, in the DFT code (64 atoms): 136 s on 16 vCPUs (AMD EPYC 9755).", "RPBE states of a free atom in the DFT code (1 atoms): 65 s on 8 vCPUs (AMD EPYC).", "RPBE points that settle a minimum, and its search for lower states, in the DFT code, 2 runs (65 atoms): 29 to 58 s each on one H100.", "RPBE points that settle a saddle, and its search for lower states, in the DFT code, 2 runs (65 atoms): 28 s each on one H100."]}